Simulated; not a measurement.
{"material": "amorphous Zr₅₄La₂₅Si₂₁ oxide", "family": "amorphous high-κ oxides", "design": {"base": "Zr", "second": "La", "second_percent": 25, "third": "Si", "third_percent": 21, "fourth": null, "fourth_percent": 0, "nitrogen": 0}, "nominal_atomic_percent": {"La": 8.7, "O": 65.22, "Si": 7.3, "Zr": 18.78}, "method": "One cell of this glass, which learned potentials quenched from the melt and DFT then relaxed. One cell's values scatter about the glass's. Springs kept the hot anions from pairing. So fast a quench leaves more disorder than a real glass has, and the composition may really crystallise or unmix. VASP then calculated the cells in r²SCAN+rVV10 at one k-point, without spin. A cell counts as relaxed if no force is over 0.15 eV/Å. A learned potential proposes how the ions follow a strain or a field, and directions in which it slides are pinned. That can leave one cell's modulus a fifth too high. The moduli are Voigt's averages, an upper bound. Neighbours are counted within 1.32 times the cation's usual distance to its three nearest anions, and their means are over the cations. The mean bond length averages each kind of bond's median. The formation energy is from the elements' crystals and molecules, whose runs had their own cutoff and k-meshes, with no correction. The electrons' responses are plain r²SCAN's. The spectrum is of independent electrons on a finer mesh, with the empty bands raised by HSE06's shift. Tauc's line is fitted where α is 30,000 to 200,000 per cm, and no gap is given where it ends well below the cells' lowest transitions. The index is at 633 nm, from ε∞ in a finite field, with that spectrum's dispersion.", "check_against_measurements": {"summary": "Against measurements on dense films and bulk glasses of oxides and oxynitrides, this method's mean error, and its root-mean-square error in a change, were: density 1% low and 5% (45 cases); Young's modulus 18% low and 21% (29 cases); index 1% high and 3% (34 cases); dielectric constant κ 3% low and 37% (76 cases); Tauc gap 13% low and 23% (31 cases, and 1 with no value). Over amorphous materials of all sorts, they were 1% high and 2% for 50 bond lengths, and 1% high and 13% for 53 coordination numbers. No formation energy or thermal conductivity was compared.", "properties": {"density": {"bar": "met", "least_change_taken_as_resolved": "12%"}, "Young's modulus": {"bar": "missed, with an error in a change of 21% (23% among films), against a bar of 11% and 64% for predicting no change", "least_change_taken_as_resolved": "26%"}, "refractive index": {"bar": "missed, with an error in a change of 4.1% among films, against a bar of 3.5% and 19% for predicting no change", "least_change_taken_as_resolved": "7%"}, "dielectric constant κ": {"bar": "missed, with an error in a change of 37% (45% among films), against a bar of 15% and 90% for predicting no change", "least_change_taken_as_resolved": "57%"}, "Tauc gap": {"bar": "missed, with an error in a change of 23%, against a bar of 9% and 39% for predicting no change", "least_change_taken_as_resolved": "26%"}, "mean bond length": {"bar": "missed, with an error in a change of 2.7% among films, against a bar of 2% and 22% for predicting no change", "least_change_taken_as_resolved": "4%"}, "mean coordination number": {"bar": "missed, with an error in a change of 13% (15% among films), against a bar of 10% and 69% for predicting no change", "least_change_taken_as_resolved": "17%"}}}, "known_limit": "In the comparison with measurements, five of nine films with much La or Zr had a calculated κ of 1.6 to 1.8 times the measured one, though two of LaLuO₃ had a third too little. So a rise in κ that comes from adding either may not be real.", "atoms_in_the_cell": {"La": 10, "O": 67, "Si": 7, "Zr": 19}, "density_g_per_cm3": 5.342, "youngs_modulus_gpa": 106.841, "mean_coordination": 6.194, "mean_bond_length_angstrom": 2.199, "formation_energy_ev_per_atom": -3.586, "static_dielectric_constant": 21.559, "refractive_index": 2.05, "tauc_gap_ev": 5.311, "bulk_modulus_gpa": 96.824, "shear_modulus_gpa": 40.59, "electronic_dielectric_constant": 4.075, "hse06_gap_between_levels_at_gamma_ev": 4.824, "failures": [], "structure_from_the_learned_potential": {"cubic_cell_side_angstrom": 11.129, "positions_angstrom": {"La": [[9.408, 4.663, 4.815], [8.326, 7.166, 7.284], [7.095, 4.62, 10.062], [3.723, 3.826, 4.179], [3.91, 3.344, 8.744], [1.305, 0.636, 9.949], [7.402, 10.759, 8.661], [8.552, 7.948, 0.098], [1.335, 6.23, 6.393], [5.635, 9.898, 1.815]], "O": [[5.557, 2.322, 5.116], [10.594, 1.356, 0.468], [10.128, 5.836, 6.706], [9.247, 8.91, 8.891], [10.819, 6.467, 3.775], [5.791, 6.979, 6.855], [8.17, 2.373, 4.701], [7.014, 9.235, 6.98], [2.87, 3.269, 1.936], [6.238, 3.313, 8.411], [8.686, 6.173, 9.307], [10.851, 4.235, 10.781], [5.042, 10.111, 8.524], [3.729, 0.47, 2.016], [0.533, 0.579, 5.745], [1.349, 10.668, 1.254], [4.741, 3.762, 11.045], [8.911, 10.318, 4.914], [0.171, 7.167, 8.952], [7.902, 3.349, 0.955], [8.532, 1.403, 7.242], [0.559, 9.796, 8.265], [0.563, 1.782, 2.981], [3.283, 7.161, 0.093], [0.895, 7.812, 1.925], [3.438, 7.642, 8.601], [5.662, 8.243, 3.747], [5.355, 2.986, 2.624], [10.025, 3.946, 2.397], [3.029, 5.267, 9.776], [9.467, 8.785, 2.137], [8.22, 7.762, 4.737], [6.68, 7.765, 1.387], [8.652, 10.489, 0.245], [6.43, 1.124, 1.285], [8.633, 5.789, 0.787], [4.601, 5.683, 2.032], [4.399, 4.624, 6.695], [5.245, 5.779, 4.575], [8.529, 1.622, 9.711], [3.013, 10.386, 7.115], [7.718, 5.004, 3.048], [9.148, 3.733, 8.361], [0.954, 4.275, 7.928], [7.108, 4.809, 6.202], [3.129, 9.967, 10.41], [2.323, 9.884, 4.419], [10.968, 1.741, 8.355], [11.025, 10.426, 3.465], [1.344, 5.236, 1.796], [5.486, 6.338, 9.81], [0.105, 8.391, 5.724], [10.489, 2.756, 5.455], [0.051, 9.193, 10.741], [5.904, 10.185, 10.707], [4.299, 1.113, 10.118], [3.102, 1.439, 4.559], [2.32, 6.643, 3.833], [5.877, 0.963, 7.183], [6.444, 11.013, 3.77], [8.962, 0.909, 2.552], [4.87, 9.807, 5.495], [3.018, 7.897, 6.068], [1.7, 4.13, 5.378], [3.469, 8.907, 2.187], [1.946, 2.567, 10.87], [2.838, 1.884, 7.264]], "Si": [[3.911, 6.666, 9.759], [10.867, 8.729, 9.166], [4.534, 10.636, 9.962], [9.407, 2.143, 8.418], [8.667, 4.54, 1.767], [5.613, 5.529, 6.142], [1.022, 6.474, 2.824]], "Zr": [[9.992, 8.6, 4.102], [6.753, 1.806, 3.386], [4.45, 2.069, 1.041], [6.991, 9.463, 5.002], [6.921, 2.627, 6.628], [3.576, 8.302, 4.163], [8.402, 1.345, 0.587], [2.153, 8.777, 0.703], [1.256, 9.955, 6.3], [1.027, 2.685, 6.599], [3.267, 4.979, 0.761], [0.58, 3.133, 1.213], [10.422, 10.496, 1.485], [2.025, 0.367, 3.174], [4.167, 0.649, 6.114], [4.552, 8.651, 7.245], [6.233, 6.452, 2.81], [10.571, 5.127, 9.065], [10.019, 1.05, 4.399]]}}, "structure_relaxed_by_dft": {"cubic_cell_side_angstrom": 11.093, "positions_angstrom": {"La": [[9.391, 4.629, 4.862], [8.307, 7.14, 7.305], [6.965, 4.585, 10.007], [3.668, 3.874, 4.176], [3.766, 3.353, 8.561], [1.227, 0.6, 9.993], [7.423, 10.719, 8.692], [8.671, 7.86, 0.129], [1.408, 6.217, 6.403], [5.676, 9.931, 1.652]], "O": [[5.538, 2.423, 5.207], [10.493, 1.292, 0.512], [10.117, 5.813, 6.761], [9.271, 8.877, 8.882], [10.865, 6.403, 3.855], [5.787, 7.034, 6.784], [8.184, 2.292, 4.834], [7.102, 9.221, 6.987], [2.948, 3.194, 1.88], [6.122, 3.25, 8.379], [8.648, 6.113, 9.394], [10.628, 4.292, 10.796], [5.192, 9.783, 8.904], [3.726, 0.436, 1.827], [0.66, 0.528, 5.733], [1.315, 10.619, 1.268], [4.683, 3.594, 10.889], [8.911, 10.255, 4.88], [0.183, 7.1, 8.975], [7.797, 3.308, 0.877], [8.528, 1.289, 7.272], [0.693, 9.716, 8.268], [0.571, 1.758, 2.969], [3.196, 7.107, 0.059], [0.917, 7.761, 1.997], [3.267, 7.519, 8.473], [5.84, 8.274, 3.535], [5.371, 3.009, 2.673], [9.874, 3.963, 2.395], [2.86, 5.189, 9.753], [9.432, 8.733, 2.187], [8.293, 7.669, 4.807], [6.578, 7.892, 1.068], [8.409, 10.392, 0.254], [6.563, 1.1, 1.605], [8.05, 5.825, 1.143], [4.705, 5.641, 1.838], [4.29, 4.797, 6.552], [5.27, 5.928, 4.445], [8.561, 1.619, 9.718], [3.244, 10.41, 7.163], [7.525, 4.714, 3.231], [9.089, 3.682, 8.234], [1.03, 4.211, 7.914], [7.049, 4.813, 6.211], [3.181, 9.936, 10.506], [2.56, 9.967, 4.438], [10.971, 1.73, 8.313], [11.081, 10.323, 3.502], [1.362, 5.153, 1.865], [5.304, 6.198, 9.655], [0.185, 8.392, 5.763], [10.47, 2.699, 5.441], [0.048, 9.137, 10.741], [5.488, 0.385, 10.695], [3.472, 1.069, 9.306], [3.3, 1.47, 4.265], [2.427, 6.584, 3.849], [5.892, 0.816, 7.112], [6.23, 11.043, 3.97], [9.022, 0.82, 2.594], [4.941, 9.548, 5.501], [2.946, 8.018, 6.052], [1.583, 4.168, 5.278], [3.519, 8.857, 2.227], [1.712, 2.676, 10.843], [2.974, 2.026, 6.764]], "Si": [[3.739, 6.588, 9.677], [10.897, 8.683, 9.147], [4.298, 10.86, 9.767], [9.407, 2.103, 8.393], [8.425, 4.425, 1.879], [5.597, 5.601, 6.024], [1.098, 6.416, 2.885]], "Zr": [[10.043, 8.508, 4.148], [6.733, 1.835, 3.544], [4.664, 2.018, 1.091], [7.015, 9.387, 4.995], [6.932, 2.582, 6.683], [3.754, 8.242, 4.165], [8.387, 1.302, 0.623], [2.179, 8.738, 0.752], [1.47, 9.868, 6.302], [1.053, 2.658, 6.529], [3.254, 4.839, 0.711], [0.508, 3.144, 1.25], [10.385, 10.456, 1.585], [2.091, 0.375, 3.103], [4.289, 0.615, 5.847], [4.542, 8.642, 7.33], [6.322, 6.44, 2.563], [10.54, 5.077, 9.014], [10.036, 0.969, 4.447]]}}, "run_times": ["melt and quench on the learned potential PET-MAD-S 1.6 (with VASP's single points, to correct its pressure), 6 runs (98 to 103 atoms): 3,478 to 8,975 s each on 4 vCPUs (AMD EPYC, Intel Xeon).", "r²SCAN+rVV10 relaxation in VASP, 6 runs (98 to 103 atoms): 668 to 2,312 s each on 16 vCPUs (AMD EPYC).", "r²SCAN response to a field in VASP, 4 runs (98 to 103 atoms): 1,569 to 3,627 s each on 16 vCPUs (AMD EPYC, Intel Xeon).", "r²SCAN+rVV10 force constants in VASP, 4 runs (98 to 103 atoms): 704 to 989 s each on 16 vCPUs (AMD EPYC, Intel Xeon).", "r²SCAN+rVV10 elastic constants in VASP, 6 runs (98 to 103 atoms): 948 to 2,151 s each on 16 vCPUs (AMD EPYC, Intel Xeon).", "HSE06 levels in VASP, 4 runs (98 to 103 atoms): 318 to 690 s each on 16 vCPUs (AMD EPYC, Intel Xeon).", "r²SCAN optical spectrum in VASP, 4 runs (98 to 103 atoms): 918 to 1,466 s each on 16 vCPUs (AMD EPYC, Intel Xeon)."]}